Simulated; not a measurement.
{"series": "HI* → H* + I* on tetragonal MoSi₂(112)", "what_changes": "the layer that covers the face", "about": "These values are gathered from the members' own records, and the series may have further members that aren't given here. A pair of members is compared in the methods that have both. The methods disagree on it if two put it in opposite orders, each by more than any stated margin, and it's otherwise too close to tell if one is within that margin. Signs are counted likewise. A percentage is null where the mean size is within the margin. Agreement between methods doesn't show that they're right.", "quantities": [{"quantity": "the top above the free molecule, in eV", "methods_and_checks": ["Plane-wave PAW DFT. rev-vdW-DF2 made the structures and vibrations, from starts that learned potentials proposed, and r²SCAN+rVV10, optB88-vdW and RPBE are single points on those structures. optB88-vdW is close kin to rev-vdW-DF2, so their agreement shows little. RPBE has no dispersion, so it binds large fragments too weakly, to the slab and to each other. A star marks what is adsorbed. Energies are electronic, with no zero-point energy unless they say so. PET-MAD ran with D3 dispersion. A covered cell keeps its whole layer, and no barrier to getting through that is counted. Against 15 barriers of small molecules on Ru, Rh, Ir and NiAl, derived from measurements (three are those of functionals that match molecular beams, one of them RPBE), the mean absolute error was 0.41 eV (46% of the mean size) in rev-vdW-DF2, 0.50 (55%) in r²SCAN+rVV10, 0.35 (39%) in optB88-vdW and 0.16 (18%) in RPBE. On average rev-vdW-DF2 put the 7 from the gas 0.56 eV (77%) too low, the 5 splittings on the surface 0.29 eV (31%) too low and the 3 recombinations 0.28 eV (22%) too high. In rev-vdW-DF2, 29 differences between them of over 0.2 eV (0.87 on average) were 58% off, and 86% had the right sign. So rev-vdW-DF2 missed our pass mark (0.2 eV and 25%, with differences under 50% off and 85% right in sign). RPBE met it. Trends between faces are barely tested. No measured case had a halogen, a precursor or a large ligand, or was on Mo or a silicide. That check is of clean faces. Among spectators only two values were checked, water's binding among O on Ru and CO's barrier to burning among O on Rh (with 0.44 of a layer, against the measured 0.5), and the mean absolute error was 0.18 eV (20% of the mean size) in rev-vdW-DF2, 0.33 (37%) in r²SCAN+rVV10, 0.18 (21%) in optB88-vdW and 0.27 (30%) in RPBE. These are too few for a pass."], "members": [{"member": "none", "rev-vdW-DF2": -0.28, "r²SCAN+rVV10": -0.27, "optB88-vdW": -0.3, "RPBE": 0.2}, {"member": "I*, 8 in the cell, or 6.5 a nm²", "note": "Its own record lists doubts. ", "rev-vdW-DF2": 0.03, "r²SCAN+rVV10": 0.11, "optB88-vdW": 0.06, "RPBE": 1.08}, {"member": "O*, 18 in the cell, or 14.5 a nm²", "note": "Its own record lists doubts. ", "rev-vdW-DF2": -0.51, "r²SCAN+rVV10": -0.58, "optB88-vdW": -0.66, "RPBE": 0.03}], "agreement": {"margin": 0.05, "all methods but RPBE": {"on_each_member's_sign": {"agree": 2, "disagree": 0, "too_close_to_tell": 1}, "on_each_pair's_order": {"agree": 3, "disagree": 0}}, "all methods": {"on_each_member's_sign": {"agree": 0, "disagree": 1, "too_close_to_tell": 2}, "on_each_pair's_order": {"agree": 3, "disagree": 0}}, "r²SCAN+rVV10 against rev-vdW-DF2": {"on_each_member's_sign": {"agree": 2, "disagree": 0, "too_close_to_tell": 1}, "on_each_pair's_order": {"agree": 3, "disagree": 0}, "mean_difference": 0.00667, "mean_absolute_difference_as_percent_of_the_mean_size": 19.5, "mean_absolute_difference_in_changes_between_members_as_percent_of_their_mean_size": 27.8}, "optB88-vdW against rev-vdW-DF2": {"on_each_member's_sign": {"agree": 2, "disagree": 0, "too_close_to_tell": 1}, "on_each_pair's_order": {"agree": 3, "disagree": 0}, "mean_difference": -0.0467, "mean_absolute_difference_as_percent_of_the_mean_size": 24.4, "mean_absolute_difference_in_changes_between_members_as_percent_of_their_mean_size": 33.3}, "RPBE against rev-vdW-DF2": {"on_each_member's_sign": {"agree": 0, "disagree": 1, "too_close_to_tell": 2}, "on_each_pair's_order": {"agree": 3, "disagree": 0}, "mean_difference": 0.69, "mean_absolute_difference_as_percent_of_the_mean_size": 252.4, "mean_absolute_difference_in_changes_between_members_as_percent_of_their_mean_size": 105.6}}}]}